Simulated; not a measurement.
{"formula": "Hf3TaC4", "space_group": "R-3m", "property": "surface energy and work function", "of": {"face": "(0 1 -1 2)", "termination": "half a plane of Hf, with 2 C at 0.69 Å beneath it as cut"}, "method": {"name": "r²SCAN on a slab", "program": "dft", "known_error": "In our r²SCAN tests, work functions were 0.2 eV too low on average and up to 0.7 (37 faces of 16 crystals), and five elements' mean surface energies within 21% of measurement; compounds' are untested."}, "notes": ["The surface stress is rough: in our test on one face of a metal, it went from 0.8 to 1.9 N/m with the mesh and the thickness.", "The cut leaves half of one plane on each side, and a face that ends in a whole plane can have very different values.", "The cut breaks 31.4 Hf–Hf (3.25 to 3.27 Å), 22.9 Hf–C (2.29 to 2.33 Å), 8.6 Hf–Ta (3.23 Å), 5.7 Ta–C (2.25 Å) and 5.7 Ta–Ta (3.25 Å) bonds per nm², for the two new faces together.", "The slab is bare and stoichiometric. A learned potential (PET-OMat) chose its cut and starting positions, from which r²SCAN relaxed it. A reconstruction may have been missed, and no other thickness was tried.", "The values leave out spin–orbit coupling."], "structure": {"cell": {"a": 3.245, "c": 31.853}, "sites": [["Hf", "3a", 0, 0, 0], ["Hf", "6c", 0, 0, 0.2493], ["Ta", "3b", 0, 0, 0.5], ["C", "6c", 0, 0, 0.1273], ["C", "6c", 0, 0, 0.3758]], "relaxed_in": "r²SCAN", "starting_structure": "a calculated one, made by putting other elements into a structure from the Materials Project or the Crystallography Open Database and relaxing it with the learned potential PET-OMat", "slab": {"atoms": 64, "thickness_A": 11.1, "surface_cell": {"a": 6.49, "b": 10.78, "gamma": 90.0}}}, "values": {"surface_energy_J_per_m2": 3.19, "work_function_eV": 2.49, "tensile_surface_stress_averaged_over_directions_N_per_m": 0.4, "outer_atoms_move_out_from_slab_middle_A": {"Hf": -0.14}}, "ground_state": {"method": "r²SCAN", "program": "dft", "energy_above_hull_meV_per_atom": 10, "magnetic_order": "none"}, "notes_on_the_results": {"notes": ["Another cut of this face gives 3.38 J/m².", "The remaining notes are on the crystal's structure and ground state.", "The crystal lies 10 meV per atom above another structure of this formula, one from Alexandria in space group Cmmm."]}, "run_times": {"this_property": ["The learned potential PET-OMat, first guess at the structure, which DFT may not use (8 atoms): 8 s on 4 vCPUs (AMD EPYC).", "The learned potential PET-OMat, screening and relaxations of candidate slabs, 3 runs (at most 112 atoms): from 29 s (1 face) to 1.8 min (14 faces) on 16 vCPUs, summing to 2.9 min.", "r²SCAN relaxation in a fixed cell (40 atoms, 36 k-points, cell with vacuum, 5 steps): 4 s on one H100 GPU.", "r²SCAN single point, 2 runs: 1.7 min (40 atoms, 85 k-points, cell with vacuum) and 5.8 min (8 atoms, 2,465 k-points) on 4 vCPUs (Intel Xeon).", "r²SCAN relaxation in a fixed cell (8 atoms, 144 k-points, cell with vacuum, 5 steps): 32 s on 4 vCPUs (Intel Xeon).", "r²SCAN relaxation in a fixed cell, 4 runs (cell with vacuum): from 34 s (16 atoms, 84 k-points, 5 steps) to 4.5 min (64 atoms, 24 k-points, 6 steps) on 16 vCPUs, summing to 6.3 min.", "r²SCAN single point, 2 runs (8 atoms): 26 s (289 k-points, cell with vacuum) and 88 s (2,023 k-points) on 4 vCPUs (Intel Xeon).", "r²SCAN single point, 7 runs: from 41 s (16 atoms, 170 k-points, cell with vacuum) to 3.0 min (64 atoms, 54 k-points, cell with vacuum) on 16 vCPUs (Intel Xeon), summing to 10 min.", "Together these used 5.9 vCPU-hours and 4 s of an H100.", "These runs were for 6 cuts of its faces together."]}}